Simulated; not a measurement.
{"conductor": "Ta (bcc)", "grain_boundary": "asymmetric 61.9° boundary (1 -5 5)/(-7 -1 1) (Σ17)", "series": ["Asymmetric high-angle grain boundaries in Ta (bcc)", "The asymmetric 61.9° boundary (1 -5 5)/(-7 -1 1) (Σ17) in cubic conductors"], "method_of_the_energies": "Plane-wave PAW DFT in our DFT code, at 0 K, without vibrations or spin–orbit coupling. The periodic cell has 260 atoms, and two boundaries about 15 Å apart, which an inversion makes alike. r²SCAN relaxed its atoms (to 0.015 eV/Å, on a coarser mesh, and without the program's test for saddles) and its third vector. The energies are single points on a mesh of 14 k-points in the whole zone, in a single layer along the normal, with a Gaussian smearing of 0.15 eV extrapolated to none, and with the search for lower electronic states on. Those in PBEsol and RPBE are on r²SCAN's structures, scaled evenly to each method's own bulk volume. The plane waves fade out smoothly around 450 eV in r²SCAN, 450 eV in PBEsol and 450 eV in RPBE. The boundary's energy is the excess over the perfect crystal, on the same k-points in the plane, so that much of their error cancels.", "method_of_the_resistance": "Landauer transmission at zero bias between two semi-infinite perfect crystals, from plane-wave PAW DFT in our DFT code, in r²SCAN, PBEsol, LAK (the meta-GGA of Lebeda, Aschebrock and Kümmel) and PBEsol+SOC (with spin–orbit coupling), all on one structure. The junction's potential comes from a slab of 324 atoms, with about 11 Å or more of each crystal, k-points that span 38 Å or more, a Gaussian smearing of 0.1 eV and no search for lower electronic states. Each crystal's potential comes from a bulk run of its own. The plane waves fade out smoothly around 330 eV in r²SCAN, 300 eV in PBEsol, 570 eV in LAK and 300 eV in PBEsol+SOC. The conductance per area, G, is averaged over the electrons' energies at 300 K, with the atoms at rest, and is summed over 32 inequivalent k-points in r²SCAN, on a fixed mesh of 10×6. With G₁ and G₂ the perfect crystals' ballistic conductances, the specific resistance is 1/G − (1/G₁ + 1/G₂)/2, a formula that takes the arriving electrons' directions to be randomised. 1 fΩ m² is 10⁻¹⁵ Ω m². The junction is one boundary of the periodic cell, cut midway to the next on each side, and not relaxed again. The program's second, refined self-consistent run was left out. With 15 Å of each crystal a method lacked memory, so all were run again in this shorter slab, and the table of runs has both sets.", "structure_found_by": "Learned potentials only proposed the structures. 2 independent searches, and one more from their best, made 1,676 trials on the learned NEP89 and PET-MAD-XS, many with annealing, that varied the grains' slide and the boundary's number of atoms. The learned PET-MAD ranked the best. r²SCAN relaxed 5 candidates, and this is the lowest that ended soundly, as the relaxation's mesh ranked them. No larger repeat was tried, and the search kept the boundary to a layer about 10 Å thick.", "tests": "These tests began from our usual meshes, which have a single layer of k-points along the normal. We tested one randomly drawn high-angle boundary in each of nine conductors, in r²SCAN. Grains about 1.7 times as thick changed the energy by at most 3%. Outside MoSi2, they changed the resistance by 4% in Cu and by under 2% in the rest. In six, 18 Å of each crystal in place of 11, and a finer sum over k-points, each changed the resistance by under 1%. MoSi2's changed by 7% with a longer slab and by 2% with a finer sum. Searches twice as long, from other seeds, changed the energy by at most 1.9% for eight boundaries in elemental metals and eight in compounds, but two of their resistances by 5 and 9%. For one boundary each in CoAl, RhAl, IrAl, NiSi and NiSi2, 22 Å of each crystal in place of 15 changed the resistance by at most 0.4%, though a crystal's potential had strayed by up to 0.5 eV. On 15 ordered grain boundaries in 11 conductors, 25 Å of each crystal in the slab changed the resistance by at most 0.5%. As a second code, SIESTA with TBtrans repeated 21 of our smaller general boundaries and faults in PBEsol, on the same structures and by the same formula. Of those, 9 had guests, and all were drawn at random. Our DFT code's whole resistance differed from SIESTA's by a median 0.9%, and by at most 19%.", "lab_check": "This method missed its lab check. As a share of what measured polycrystals show for each boundary crossed, which is itself uncertain by up to twofold, the median resistance of three to five clean general boundaries was about 110% in Al, 30% in Cu and 30% in Ni. Against less certain measurements it was about 110% in Ag, 50% in Au and 90% in Mo. In Zn the search gave too few boundaries to compare. Earlier studies by this method missed too, as real boundaries in bulk metals resisted more than the calculated ones. These energies haven't been compared with measurements.", "geometry": {"chosen": "At random, from the boundaries with unlike planes on the two sides that fit a small periodic cell, are turned by over 15° and lie over 10° from a symmetric one, leaving out those near Σ3 to Σ11. It stands for a general boundary, but isn't a draw from a real film's.", "lower grain": {"plane": "(1 -5 5)", "along_x": "[0 -1 -1]"}, "upper grain": {"plane": "(-7 -1 1)", "along_x": "[0 -1 -1]"}, "disorientation_deg": 61.9, "that_smallest_equivalent_rotation's_axis_from_the_boundary's_normal_deg": 37, "sigma": 17, "largest_strain_of_either_grain_in_the_plane_percent": 0.0, "r²SCAN_lattice_constants_A": [3.305, 3.305, 3.305]}, "doubts": ["Some of these results are doubtful; see the notes after them."], "energy_J_m2": {"r²SCAN": 1.36, "PBEsol": 1.37, "RPBE": 1.26}, "resistance": {"r²SCAN": {"specific_resistance_fOhm_m2": 0.754, "conductance_per_fOhm_m2": 0.7524, "perfect_crystal's_ballistic_conductance_per_fOhm_m2": {"lower grain": 1.71, "upper grain": 1.76}, "percent_of_channels_reflected": {"lower grain": 56.1, "upper grain": 57.3}, "percent_that_must_reflect_for_want_of_a_channel_at_the_same_wavevector_of_this_cell": {"lower grain": 3.0, "upper grain": 5.0}, "change_in_the_resistance_on_every_other_k_point_percent": -0.8}, "PBEsol": {"specific_resistance_fOhm_m2": 0.711, "conductance_per_fOhm_m2": 0.7861, "perfect_crystal's_ballistic_conductance_per_fOhm_m2": {"lower grain": 1.76, "upper grain": 1.81}, "percent_of_channels_reflected": {"lower grain": 55.3, "upper grain": 56.5}, "percent_that_must_reflect_for_want_of_a_channel_at_the_same_wavevector_of_this_cell": {"lower grain": 3.0, "upper grain": 5.0}, "change_in_the_resistance_on_every_other_k_point_percent": -1.0}, "LAK": {"specific_resistance_fOhm_m2": 0.825, "conductance_per_fOhm_m2": 0.6992, "perfect_crystal's_ballistic_conductance_per_fOhm_m2": {"lower grain": 1.63, "upper grain": 1.68}, "percent_of_channels_reflected": {"lower grain": 57.0, "upper grain": 58.4}, "percent_that_must_reflect_for_want_of_a_channel_at_the_same_wavevector_of_this_cell": {"lower grain": 1.0, "upper grain": 5.0}, "change_in_the_resistance_on_every_other_k_point_percent": 0.9}, "PBEsol+SOC": {"specific_resistance_fOhm_m2": 0.725, "conductance_per_fOhm_m2": 0.7758, "perfect_crystal's_ballistic_conductance_per_fOhm_m2": {"lower grain": 1.75, "upper grain": 1.8}, "percent_of_channels_reflected": {"lower grain": 55.6, "upper grain": 56.9}, "percent_that_must_reflect_for_want_of_a_channel_at_the_same_wavevector_of_this_cell": {"lower grain": 3.0, "upper grain": 5.0}, "change_in_the_resistance_on_every_other_k_point_percent": -0.9}}, "its_range_across_methods_as_percent_of_their_mean": 15.0, "resistivity_that_one_such_boundary_across_a_line_every_10_nm_would_add_uOhm_cm": {"r²SCAN": 7.54, "PBEsol": 7.11, "LAK": 8.25, "PBEsol+SOC": 7.25}, "resistance_over_that_of_a_wall_that_scatters_every_electron_at_random": {"r²SCAN": 1.3, "PBEsol": 1.3, "LAK": 1.4, "PBEsol+SOC": 1.3}, "copper_by_the_same_methods": {"of": "the same boundary", "specific_resistance_fOhm_m2": {"r²SCAN": 0.145, "PBEsol": 0.145, "LAK": 0.148}, "this_one's_over_that": {"r²SCAN": 5.2, "PBEsol": 4.9, "LAK": 5.6}}, "another_form_of_this_boundary": {"about": "In r²SCAN, the next form, as the relaxation's mesh ranked them.", "energy_J_m2": 1.35, "specific_resistance_fOhm_m2": 0.78}, "the_boundary": {"about": "In r²SCAN, against the perfect crystal with as many atoms. An atom is disturbed if its dozen or so nearest neighbours lie, as a root mean square, over 0.29 Å from their places on either side.", "repeat's_area_A2": 156.0, "excess_volume_A3_per_A2": 0.17, "disturbed_atoms_per_nm2": 32.1, "thickness_of_their_layer_A": 7.8, "change_in_pairs_within_3.99_A_per_nm2": {"Ta–Ta": -5.1}, "shortest_distances_A": {"Ta–Ta": {"here": 2.55, "in_the_bulk": 2.86}}, "roomiest_hole's_distance_to_its_atoms_A": {"here": 2.2, "in_the_bulk": 1.85}}, "structure": {"repeat_in_the_plane_A": [[9.3474, 0.0, 0.0], [2.3369, 16.6885, 0.0]], "lower_crystal": {"fills_the_heights_below_A": -0.116, "vectors_A": [[-4.6737, 0.0, 0.0], [-2.3369, -16.6885, 0.0], [2.3369, 1.6361, 0.2314]], "atoms_A": [["Ta", 1.168, 8.344, 0.0]]}, "atoms_between_A": [["Ta", 1.168, 8.344, 0.0], ["Ta", 5.842, 8.344, 0.0], ["Ta", 8.179, 9.969, 0.241], ["Ta", 3.506, 9.969, 0.241], ["Ta", 10.517, 11.604, 0.475], ["Ta", 5.843, 11.604, 0.476], ["Ta", 8.179, 13.247, 0.707], ["Ta", 3.505, 13.247, 0.707], ["Ta", 10.513, 14.892, 0.931], ["Ta", 5.839, 14.892, 0.931], ["Ta", 3.499, 16.541, 1.163], ["Ta", 8.173, 16.541, 1.163], ["Ta", 8.171, 1.489, 1.382], ["Ta", 3.497, 1.489, 1.382], ["Ta", 5.832, 3.112, 1.616], ["Ta", 1.159, 3.113, 1.616], ["Ta", 8.167, 4.723, 1.798], ["Ta", 3.493, 4.723, 1.798], ["Ta", 1.156, 6.388, 2.081], ["Ta", 5.83, 6.388, 2.081], ["Ta", 8.168, 8.054, 2.294], ["Ta", 3.495, 8.054, 2.294], ["Ta", 10.507, 9.648, 2.57], ["Ta", 5.833, 9.648, 2.571], ["Ta", 8.17, 11.268, 2.814], ["Ta", 3.496, 11.268, 2.814], ["Ta", 10.506, 12.882, 3.036], ["Ta", 5.832, 12.881, 3.036], ["Ta", 3.494, 14.511, 3.202], ["Ta", 8.168, 14.511, 3.202], ["Ta", 5.828, 16.194, 3.427], ["Ta", 10.502, 16.194, 3.427], ["Ta", 1.153, 1.211, 3.68], ["Ta", 5.826, 1.211, 3.68], ["Ta", 3.489, 2.895, 3.979], ["Ta", 8.163, 2.895, 3.979], ["Ta", 3.489, 5.988, 4.215], ["Ta", 8.162, 5.988, 4.215], ["Ta", 5.826, 4.493, 4.275], ["Ta", 1.152, 4.495, 4.276], ["Ta", 1.15, 7.637, 4.652], ["Ta", 5.824, 7.637, 4.652], ["Ta", 3.488, 9.321, 4.875], ["Ta", 8.161, 9.321, 4.875], ["Ta", 5.826, 10.927, 5.172], ["Ta", 10.5, 10.927, 5.172], ["Ta", 8.162, 12.546, 5.392], ["Ta", 3.488, 12.546, 5.392], ["Ta", 5.823, 14.167, 5.518], ["Ta", 10.497, 14.167, 5.518], ["Ta", 3.485, 15.784, 5.604], ["Ta", 8.159, 15.784, 5.604], ["Ta", 8.159, 0.909, 5.873], ["Ta", 3.485, 0.909, 5.874], ["Ta", 1.149, 2.636, 6.273], ["Ta", 5.822, 2.635, 6.272], ["Ta", 3.48, 6.977, 6.6], ["Ta", 8.156, 6.977, 6.6], ["Ta", 8.158, 4.145, 6.739], ["Ta", 3.485, 4.145, 6.739], ["Ta", 5.821, 8.747, 7.146], ["Ta", 10.495, 8.748, 7.146], ["Ta", 3.485, 10.565, 7.458], ["Ta", 8.159, 10.566, 7.458], ["Ta", 10.497, 12.396, 7.753], ["Ta", 5.823, 12.396, 7.753], ["Ta", 5.822, 0.5, 7.8], ["Ta", 1.148, 0.502, 7.8], ["Ta", 5.821, 5.737, 7.824], ["Ta", 1.147, 5.736, 7.825], ["Ta", 10.497, 15.694, 7.91], ["Ta", 5.822, 15.694, 7.91], ["Ta", 3.485, 14.136, 8.015], ["Ta", 8.159, 14.136, 8.015], ["Ta", 3.482, 1.82, 8.522], ["Ta", 8.155, 1.82, 8.522], ["Ta", 3.487, 8.036, 8.92], ["Ta", 8.16, 8.036, 8.92], ["Ta", 5.82, 3.207, 9.211], ["Ta", 1.146, 3.205, 9.212], ["Ta", 5.822, 10.123, 9.418], ["Ta", 10.496, 10.123, 9.419], ["Ta", 8.159, 5.164, 9.539], ["Ta", 3.485, 5.164, 9.539], ["Ta", 3.486, 12.168, 9.81], ["Ta", 8.16, 12.168, 9.81], ["Ta", 5.825, 14.27, 10.128], ["Ta", 10.499, 14.27, 10.128], ["Ta", 5.823, 7.443, 10.335], ["Ta", 1.15, 7.442, 10.335], ["Ta", 1.143, 0.189, 10.413], ["Ta", 5.817, 0.192, 10.413], ["Ta", 3.485, 9.704, 11.045], ["Ta", 8.159, 9.705, 11.045], ["Ta", 3.485, 2.6, 11.052], ["Ta", 8.157, 2.6, 11.052], ["Ta", 5.824, 4.851, 11.396], ["Ta", 1.151, 4.85, 11.396], ["Ta", 5.823, 11.922, 11.496], ["Ta", 10.496, 11.922, 11.496], ["Ta", 8.161, 14.221, 11.731], ["Ta", 3.487, 14.22, 11.731], ["Ta", 8.162, 7.046, 11.921], ["Ta", 3.488, 7.046, 11.921], ["Ta", 5.822, 16.531, 12.009], ["Ta", 10.496, 16.531, 12.01], ["Ta", 1.149, 2.181, 12.529], ["Ta", 5.822, 2.182, 12.53], ["Ta", 10.497, 9.328, 12.584], ["Ta", 5.823, 9.328, 12.584], ["Ta", 8.162, 4.483, 13.07], ["Ta", 3.488, 4.483, 13.069], ["Ta", 3.488, 11.651, 13.09], ["Ta", 8.162, 11.651, 13.09], ["Ta", 5.825, 13.951, 13.377], ["Ta", 10.499, 13.951, 13.377], ["Ta", 5.826, 6.715, 13.572], ["Ta", 1.152, 6.715, 13.572], ["Ta", 3.489, 16.216, 13.653], ["Ta", 8.163, 16.217, 13.653], ["Ta", 3.49, 1.822, 14.128], ["Ta", 8.164, 1.822, 14.128], ["Ta", 3.49, 9.007, 14.161], ["Ta", 8.164, 9.007, 14.161], ["Ta", 5.828, 4.123, 14.664], ["Ta", 1.155, 4.123, 14.663], ["Ta", 10.501, 11.331, 14.684], ["Ta", 5.828, 11.331, 14.684], ["Ta", 3.492, 13.622, 15.053], ["Ta", 8.166, 13.622, 15.053], ["Ta", 3.492, 6.404, 15.206], ["Ta", 8.166, 6.404, 15.206]], "upper_crystal": {"fills_the_heights_above_A": 15.321, "vectors_A": [[-4.6737, 0.0, 0.0], [2.3368, -16.6885, 0.0], [0.0, -7.199, 0.2314]], "atoms_A": [["Ta", 3.492, 6.404, 15.206]]}}, "notes_on_the_results": {"doubts": ["Atoms in the middle between the two boundaries lie up to 0.2 Å from the crystal's sites, so the junction is strained where it meets the perfect crystals, and a longer cell may give other values.", "In r²SCAN, PBEsol, LAK and PBEsol+SOC: a crystal's potential in the slab strays from its bulk's by over 0.15 eV somewhere, so the slab may be too short."]}, "run_times": ["r²SCAN relaxation of the bulk, in our DFT code (1 atoms): 7 s on one H100.", "search for the boundary's low forms, on the learned potentials NEP89, PET-MAD-XS and PET-MAD, 3 runs: 2,263 to 2,339 s each on 32 vCPUs (AMD EPYC).", "r²SCAN relaxation of a form of the boundary, in our DFT code, 5 runs (258 to 278 atoms): 26 to 57 s each on one H100.", "r²SCAN single points of the grains' perfect crystals, in our DFT code, 2 runs (1 atoms): 11 to 24 s each on one H100.", "r²SCAN single point of the bicrystal, in our DFT code, 2 runs (260 to 268 atoms): 213 to 250 s each on one H100.", "PBEsol relaxation of the bulk, in our DFT code (1 atoms): 7 s on one H100.", "PBEsol single point of the bicrystal, in our DFT code (260 atoms): 120 s on one H100.", "PBEsol single points of the grains' perfect crystals, in our DFT code (1 atoms): 33 s on one H100.", "RPBE relaxation of the bulk, in our DFT code (1 atoms): 16 s on one H100.", "RPBE single point of the bicrystal, in our DFT code (260 atoms): 121 s on one H100.", "RPBE single points of the grains' perfect crystals, in our DFT code (1 atoms): 22 s on one H100.", "r²SCAN transmission in our DFT code, 3 runs (324 to 396 atoms): 447 to 523 s each on one H100.", "PBEsol transmission in our DFT code, 2 runs (324 to 392 atoms): 379 to 476 s each on one H100.", "LAK transmission in our DFT code, 2 runs (324 to 392 atoms): 858 to 1,487 s each on one H100.", "transmission in our DFT code, with no result as it ran out of memory, 3 runs: 222 to 389 s each on one H100.", "PBEsol+SOC transmission in our DFT code, in which at least one calculation stopped for want of memory, 3 runs: 7 to 11 s each on 32 vCPUs (Intel Xeon).", "PBEsol+SOC transmission in our DFT code (324 atoms): 5,220 s on one H100."]}